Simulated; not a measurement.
{"formula": "LaN", "space_group": "P6_3mc", "property": "refractive index and optical absorption", "method": {"name": "r²SCAN by independent particles, moved to HSE06's gap, without excitons, local fields, phonons or spin–orbit coupling", "program": "dft", "known_error": "In our tests on 54 crystals with direct gaps over 1.2 eV, it missed the refractive index measured below the gap by 3% on average, while Abbe numbers were about a quarter too high, and absorption near the edge was often only half the measured."}, "notes": ["r²SCAN misplaces the f levels of La, so the transitions from or to them are unreliable.", "The onsets share the error of HSE06's gap. In our tests on 150 semiconductors to which it gave 1 to 4 eV, HSE06 missed the measured gap by 0.3 eV on average, and was up to about 1 eV too narrow in ionic ones.", "The remaining notes are on the crystal's structure and ground state.", "The gap in r²SCAN is typically 20 to 30% too narrow, by our tests."], "caution": "The crystal's structure or ground state is in some doubt; see the notes after the results.", "values": {"refractive_index_at_long_wavelengths": 2.48, "electronic_permittivity": 6.15, "refractive_index_at_589_nm": 2.65, "refractive_index_at_589_nm_by_polarisation": {"across c": 2.68, "along c": 2.59}, "birefringence_at_long_wavelengths": 0.068, "birefringence_at_589_nm": 0.091, "abbe_number": null, "onset_of_direct_absorption_at_1_per_μm_eV": 2.65, "onset_above_band_gap_eV": 0.49, "onset_of_direct_absorption_at_10_per_μm_eV": 3.47, "direct_absorption_at_589_nm_per_μm": 0, "efficiency_of_an_ideal_solar_cell_0.5_μm_thick_by_direct_absorption_percent": 8.1}, "structure": {"cell": {"a": 4.157, "c": 5.857}, "sites": [["La", "2b", "1/3", "2/3", 0], ["N", "2b", "1/3", "2/3", 0.4207]], "relaxed_in": "r²SCAN", "starting_structure": "a calculated one from the Alexandria database"}, "ground_state": {"method": "r²SCAN", "program": "dft", "energy_above_hull_meV_per_atom": 26, "magnetic_order": "none"}, "notes_on_the_results": {"notes": ["Every transition is moved up by 0.67 eV, which makes the least direct gap 2.43 eV, as in HSE06. The band gap in HSE06 is 2.15 eV, and without phonons nothing is absorbed between the two.", "The transition across r²SCAN's least direct gap, at K, is weak: its Kane energy 2|p|²/m is 0.04 eV, as a mean over polarisations (0.00 across c and 0.12 along c). The first transition at that point whose mean Kane energy is 1 eV or more lies 1.52 eV higher.", "Some polarisation reaches 1 per μm at 2.62 eV, and at 2.81 eV all of them do, a spread of 0.19 eV. By axis, it is first reached at 2.62 eV across c and 2.81 eV along c.", "Up to 9 eV, the mean ε₂, smoothed by 0.1 eV, has peaks of 10 at 5.4 eV and 5.9 at 8.4 eV.", "The mean index rises by 0.1743 from 656 to 486 nm, for an Abbe number of 9.5, which doesn't count, since the crystal absorbs at or near those wavelengths.", "Sunlight (AM1.5G) offers 11.4 mA/cm² above the band gap of 2.15 eV, of which a film 500 nm thick on a mirror, with no reflection at its front, absorbs 4.8 by direct transitions. With only the radiative loss of a perfect absorber with that gap, a film's efficiency would be 8.1%.", "The remaining notes are on the crystal's structure and ground state.", "The crystal lies 26 meV per atom above another structure of this formula, one from our own calculations in space group I4mm.", "Another structure of this formula, a measured one (COD 1537959) in space group Fm-3m, lies 15 meV per atom below the crystal."]}, "run_times": {"this_property": ["HSE06 single point with band energies (4 atoms, 245 k-points, bands at 4 k-points): 13 s on 16 vCPUs (AMD EPYC).", "r²SCAN single point with independent-particle optics (4 atoms, 245 k-points, 58 bands, k·p interpolation between the k-points): 20 s on 4 vCPUs (AMD EPYC).", "r²SCAN single point with independent-particle optics (4 atoms, 245 k-points, 1 k-point for the optics, 32 empty bands): 7 s on 4 vCPUs (AMD EPYC).", "Together these used 5.3 vCPU-minutes."]}}